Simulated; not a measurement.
{"molecule": "BrNO", "what": "The cross section and rate for the ionisation of nitrosyl bromide by electrons, with its polarisability, in the gas", "formula": "BrNO", "about": "Each species is calculated as one molecule in vacuum, in its lowest form found. Molecules are chosen to fill series, and some have never been made.", "series": ["The ions of the nitrosyl compounds XNO, in the gas", "The ions of MOBr, in the gas", "The ions of N(O)X, in the gas"], "method": {"structure": "The lowest form found of the neutral, a singlet, from starts that the learned potential OrbMol-v2 proposed. It was relaxed in ωB97X-D3(BJ), in PySCF.", "cross_section": "The binary-encounter-Bethe (BEB) model of Kim and Rudd (Phys. Rev. A 50, 3954), a formula with no fitted constant, on the binding and kinetic energies of Hartree–Fock orbitals from PySCF 2.15.1. Those are in def2-TZVP. The level with the largest share (91%) of the orbital that ωB97X-D3(BJ)'s ion lacks is moved to ωB97M-V's vertical ionisation energy, as is any that lies above that, and the others keep Hartree–Fock's energies, which are often too deep. The rates depend strongly on those levels, so they're rougher than the peak. It's the total over all the ions that a collision gives, but leaves out excitation followed by autoionisation. Orbitals of like energies are listed together. Atoms beyond Ne have that basis uncontracted, and SBKJC core potentials, after Huo and Kim (Chem. Phys. Lett. 319, 576). Ionisation from those cores is left out.", "on_G₀W₀'s_levels": "The same sum, on ωB97X-D3(BJ)'s orbitals in that basis, with their binding energies from PySCF's G₀W₀ (density-fitted, by analytic continuation), and with no level moved. Each estimates a band of the photoelectron spectrum, without spin–orbit coupling, though beyond about 20 eV a real band often breaks up into satellites. Levels that DFT puts deeper than 40 eV only keep DFT's energies, and are marked so. A level's make-up is Löwdin's, in the free atoms' orbitals.", "dipole_and_polarisability": "ωB97M-V without its VV10 term, in PySCF, with all electrons in x2c-TZVPPall and diffuse functions. The polarisability is the electronic part alone, from the dipole in small static fields."}, "checks_against_measurements": ["On 13 measured peak cross sections of main-group molecules (etchants, CO2 and halides of Si, Ga, Ge and Sn), BEB on Hartree–Fock's levels is off by a mean of 1.54 Å² (20.6%), and it misses the limits that were set beforehand (20% in values, 50% in their differences, and 85% of those with the right sign). Its mean signed error is -9.8%, and its largest is 3.71 Å². Its differences between related molecules are 38% off, and 10 of the 11 that are clearly not zero have the right sign. On those 13, BEB on G₀W₀'s levels is off by 22.7%, and misses the limits too. On 7 more (alcohols, oxides of nitrogen and C2H2), which are too few to judge, the two are off by 12.5% and 20.6%, or 16.1% and 19.5% with a rough value for SiMe4.", "The rates, and the cross sections away from the peak, aren't checked.", "On 240 measured photoelectron bands up to 20 eV, of 50 small closed-shell molecules with no metal (matched in order), G₀W₀ is off by a mean of 0.24 eV (1.6%) and at most 1.0 eV, which passes the limit of 3% that was set beforehand. On 58 measured first bands of closed shells, many with heavy atoms, G₀W₀ is off by a mean of 0.15 eV (1.3%) and at most 0.5 eV, which passes the limit of 3% that was set beforehand. Radicals' aren't checked.", "On 16 measured polarisabilities (of hydrides, halides, three metallocenes and OsO4), ωB97M-V is off by a mean of 0.31 Å³ (3.6%), which passes the limit of 6% that was set beforehand, as do its trends. It had no case like this one, so this counts as unchecked."], "vertical_ionisation_energy_eV": {"ωB97M-V": 10.47, "PBE0-D3(BJ)": 10.56, "r²SCAN-D4": 10.57, "B2GP-PLYP-D3(BJ)": 10.56, "CCSD(T)": 10.59}, "Hartree–Fock_orbitals_[binding_eV,kinetic_eV,electrons]": [[10.9, 39.8, 2, "moved to the ionisation energy"], [11.3, 19.0, 2], [11.3, 21.2, 2], [19.8, 53.3, 2], [20.8, 57.3, 4], [26.0, 58.0, 2], [28.9, 35.0, 2], [45.9, 77.3, 2], [431.1, 602.5, 2], [564.7, 794.5, 2]], "BEB_cross_section_Å²": {"12 eV": 0.326, "15 eV": 1.38, "20 eV": 2.76, "30 eV": 4.73, "50 eV": 6.39, "70 eV": 6.76, "100 eV": 6.58, "200 eV": 5.25, "500 eV": 3.11, "1000 eV": 1.89}, "its_peak": {"eV": 74, "Å²": 6.76}, "BEB_rate_coefficient_for_Maxwellian_electrons_m³_per_s": {"kT = 2 eV": {"value": 2e-16, "with_the_methods'_highest_and_lowest_ionisation_energies": [1.9e-16, 2e-16]}, "kT = 3 eV": {"value": 1.6e-15, "with_the_methods'_highest_and_lowest_ionisation_energies": [1.6e-15, 1.6e-15]}, "kT = 5 eV": {"value": 1e-14, "with_the_methods'_highest_and_lowest_ionisation_energies": [1e-14, 1e-14]}, "kT = 10 eV": {"value": 4.9e-14, "with_the_methods'_highest_and_lowest_ionisation_energies": [4.9e-14, 4.9e-14]}}, "on_G₀W₀'s_levels": {"G₀W₀_levels_[binding_eV,kinetic_eV,electrons,make-up]": [[10.6, 43.0, 2, "53% Br 4p, 24% O 2p"], [10.8, 20.7, 4, "95% Br 4p"], [18.1, 60.5, 2, "33% N 2p, 30% O 2p"], [18.6, 54.8, 4, "54% O 2p, 36% N 2p"], [22.4, 67.3, 2, "29% O 2p, 26% O 2s"], [24.8, 27.0, 2, "67% Br 4s"], [39.2, 78.5, 2, "46% O 2s, 26% N 2s"], [398.6, 601.6, 2, "100% N 1s", "DFT's"], [527.7, 793.7, 2, "100% O 1s", "DFT's"]], "BEB_cross_section_Å²": {"12 eV": 0.461, "15 eV": 1.56, "20 eV": 3.05, "30 eV": 5.28, "50 eV": 7.07, "70 eV": 7.43, "100 eV": 7.21, "200 eV": 5.73, "500 eV": 3.38, "1000 eV": 2.06}, "its_peak": {"eV": 72, "Å²": 7.43}, "BEB_rate_coefficient_for_Maxwellian_electrons_m³_per_s": {"kT = 2 eV": 2.3e-16, "kT = 3 eV": 1.9e-15, "kT = 5 eV": 1.1e-14, "kT = 10 eV": 5.5e-14}, "agreement": "Its first level, at 10.61 eV, is within 1% of ωB97M-V's vertical ionisation energy without its spin–orbit shift. Its peak is 10% above that on Hartree–Fock's levels, and its rate at kT = 3 eV is 15% above theirs."}, "in_ωB97M-V": {"dipole_moment_D": 1.89, "mean_polarisability_Å³": 6.3}, "atoms_in_ωB97X-D3(BJ)_Å": "N 0.000 0.000 0.000; O 0.613 0.199 -0.927; Br 0.922 -1.301 1.363", "run_times": ["ωB97X-D3(BJ) relaxations of a neutral species, with its vibrations, and its single points in four functionals and with spin–orbit coupling, and its ions at that structure, its Hartree–Fock orbitals and its dipole in small fields, in PySCF (3 atoms): 200 s on 4 vCPUs (AMD EPYC).", "ωB97X-D3(BJ) single points of a neutral and its cation, with the neutral's Hartree–Fock orbitals and G0W0 levels, in PySCF (3 atoms): 19 s on 4 vCPUs (AMD EPYC)."]}